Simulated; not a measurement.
{"formula": "RhSbS3", "space_group": "Pnma", "property": "phonon spectrum", "method": {"name": "harmonic phonons by finite displacements in r²SCAN", "program": "The DFT code for the forces and phonopy 4.13 for the interpolation, with our own scripts for the force constants and sums", "known_error": "In our tests of r²SCAN on insulators without moments, the highest optical frequency at Γ, without any longitudinal shift, was typically 1.3% from the measured one (91 crystals) and the entropy at 298 K 1.2% (62), with nine in ten within about 6 and 4%, but one soft polar mode was 30% too low."}, "notes": ["The force constants are from frozen waves at 8 distinct wavevectors, on a superlattice that is at least 7 Å across.", "The LO–TO splitting is from Born charges and ε∞ found by perturbation theory with r²SCAN.", "On a superlattice under 10 Å across the displacements may be off by 5% or more, since it has few of the long waves on which they rest.", "The sums over the modes are given whether or not the crystal survives to each temperature, and leave out anharmonicity and thermal expansion.", "An instability between the calculated wavevectors could be missed, as could a weak one to a uniform strain.", "The Debye temperature is that of a Debye spectrum with the same mean frequency, and can lie far from the usual one, which rests on the sound waves.", "The dispersion's lines are in the reciprocal axes of the conventional cell, and run from Γ up to the wave that doubles the primitive cell. A point with * is interpolated, which is least sure for the lowest branches, and can make a real mode imaginary. At ζ = 0 the longitudinal modes have their shift for that direction. On a superlattice under 10 Å across, a low mode with * can be off by half or more, as one was in our test of HfVGe.", "Wavevectors q are in the reciprocal axes of the conventional cell.", "The values leave out spin–orbit coupling."], "caution": "The crystal's structure or ground state is in some doubt; see the notes after the results.", "values": {"has_imaginary_modes": false, "highest_frequency_cm-1": 363, "optical_frequencies_at_gamma_cm-1": [50, 50, 58, 61, 66, 66, 66, 80, 84, 92, 92, 98, 98, 115, 131, 137, 140, 146, 152, 197, 202, 234, 244, 245, 254, 257, 268, 269, 273, 273, 280, 281, 284, 284, 284, 284, 284, 285, 287, 291, 291, 299, 302, 308, 310, 314, 318, 318, 321, 328, 332, 333, 335, 340, 349, 358, 363], "frequencies_at_zone_boundary_cm-1": {"q = (0, 0, 1/2)": [30, 30, 32, 32, 49, 49, 65, 65, 70, 70, 86, 86, 95, 95, 105, 105, 120, 120, 139, 139, 155, 155, 201, 201, 241, 241, 244, 244, 271, 271, 272, 272, 274, 274, 282, 282, 284, 284, 285, 285, 286, 286, 291, 291, 300, 300, 309, 309, 316, 316, 321, 321, 324, 324, 338, 338, 344, 344, 362, 362], "q = (1/2, 0, 1/2)": [42, 42, 46, 46, 50, 50, 58, 58, 69, 69, 85, 85, 90, 90, 97, 97, 121, 121, 130, 130, 145, 145, 202, 202, 248, 248, 256, 256, 267, 267, 269, 269, 278, 278, 279, 279, 280, 280, 283, 283, 285, 285, 288, 288, 299, 299, 315, 315, 319, 319, 319, 319, 328, 328, 337, 337, 343, 343, 362, 362], "q = (1/2, 0, 0)": [44, 44, 50, 50, 50, 50, 59, 59, 62, 62, 83, 83, 90, 90, 97, 97, 123, 123, 130, 130, 148, 148, 200, 200, 247, 247, 256, 256, 267, 267, 268, 268, 278, 278, 278, 278, 282, 282, 283, 283, 286, 286, 287, 287, 299, 299, 315, 315, 316, 316, 323, 323, 331, 331, 334, 334, 345, 345, 362, 362], "q = (0, 1/2, 1/2)": [56, 56, 60, 60, 98, 98, 103, 103, 106, 106, 118, 118, 136, 136, 146, 146, 182, 182, 186, 186, 219, 219, 221, 221, 238, 238, 238, 238, 245, 245, 253, 253, 268, 268, 279, 279, 281, 281, 286, 286, 288, 288, 291, 291, 298, 298, 300, 300, 303, 303, 307, 307, 322, 322, 331, 331, 345, 345, 346, 346], "q = (0, 1/2, 0)": [56, 56, 59, 59, 99, 99, 104, 104, 105, 105, 118, 118, 126, 126, 151, 151, 181, 181, 187, 187, 219, 219, 221, 221, 237, 237, 240, 240, 244, 244, 254, 254, 265, 265, 278, 278, 280, 280, 286, 286, 286, 286, 293, 293, 298, 298, 299, 299, 301, 301, 313, 313, 322, 322, 329, 329, 342, 342, 350, 350], "q = (1/2, 1/2, 0)": [58, 58, 58, 58, 100, 100, 100, 100, 114, 114, 114, 114, 138, 138, 138, 138, 181, 181, 181, 181, 222, 222, 222, 222, 243, 243, 243, 243, 250, 250, 250, 250, 271, 271, 271, 271, 274, 274, 274, 274, 289, 289, 289, 289, 305, 305, 305, 305, 309, 309, 309, 309, 325, 325, 325, 325, 346, 346, 346, 346], "q = (1/2, 1/2, 1/2)": [58, 58, 58, 58, 101, 101, 101, 101, 113, 113, 113, 113, 137, 137, 137, 137, 182, 182, 182, 182, 222, 222, 222, 222, 242, 242, 242, 242, 251, 251, 251, 251, 271, 271, 271, 271, 275, 275, 275, 275, 290, 290, 290, 290, 304, 304, 304, 304, 309, 309, 309, 309, 325, 325, 325, 325, 345, 345, 345, 345]}, "dispersion_cm-1": {"(ζ, 0, 0)": {"ζ = 0": [0, 0, 0, 50, 50, 58, 61, 66, 66, 66, 80, 84, 92, 94, 98, 98, 115, 131, 137, 140, 149, 152, 197, 202, 234, 244, 245, 254, 257, 268, 273, 273, 277, 280, 283, 283, 284, 284, 284, 284, 285, 287, 291, 291, 299, 302, 308, 310, 314, 318, 318, 327, 328, 333, 334, 335, 340, 349, 358, 363], "ζ = 1/4*": [24, 29, 32, 51, 52, 53, 59, 61, 64, 70, 80, 82, 90, 93, 98, 106, 111, 128, 133, 136, 148, 151, 199, 201, 237, 249, 249, 254, 261, 268, 271, 273, 277, 278, 281, 281, 282, 284, 284, 284, 285, 285, 289, 290, 298, 300, 312, 313, 314, 317, 320, 326, 330, 333, 333, 335, 341, 348, 360, 363], "ζ = 1/2": [44, 44, 50, 50, 50, 50, 59, 59, 62, 62, 83, 83, 90, 90, 97, 97, 123, 123, 130, 130, 148, 148, 200, 200, 247, 247, 256, 256, 267, 267, 268, 268, 278, 278, 278, 278, 282, 282, 283, 283, 286, 286, 287, 287, 299, 299, 315, 315, 316, 316, 323, 323, 331, 331, 334, 334, 345, 345, 362, 362]}, "(0, ζ, 0)": {"ζ = 0": [0, 0, 0, 50, 50, 58, 61, 66, 66, 66, 80, 84, 92, 93, 98, 109, 115, 131, 137, 140, 146, 152, 197, 202, 234, 245, 254, 257, 266, 268, 269, 273, 273, 280, 281, 284, 284, 284, 284, 284, 285, 287, 291, 291, 299, 302, 308, 314, 318, 318, 318, 321, 328, 332, 333, 335, 340, 349, 358, 363], "ζ = 1/4*": [33, 55, 59, 61, 64, 68, 82, 91, 101, 101, 108, 109, 113, 114, 132, 134, 151, 151, 158, 160, 185, 188, 201, 205, 249, 250, 251, 252, 257, 260, 261, 265, 273, 274, 275, 275, 278, 279, 287, 287, 292, 293, 293, 298, 303, 305, 307, 309, 311, 313, 314, 314, 317, 322, 322, 322, 340, 341, 349, 351], "ζ = 1/2": [56, 56, 59, 59, 99, 99, 104, 104, 105, 105, 118, 118, 126, 126, 151, 151, 181, 181, 187, 187, 219, 219, 221, 221, 237, 237, 240, 240, 244, 244, 254, 254, 265, 265, 278, 278, 280, 280, 286, 286, 286, 286, 293, 293, 298, 298, 299, 299, 301, 301, 313, 313, 322, 322, 329, 329, 342, 342, 350, 350]}, "(0, 0, ζ)": {"ζ = 0": [0, 0, 0, 50, 54, 58, 61, 66, 66, 80, 84, 92, 93, 98, 98, 99, 115, 131, 137, 140, 146, 162, 197, 202, 234, 244, 245, 256, 257, 268, 269, 273, 273, 280, 281, 283, 284, 284, 284, 284, 285, 287, 291, 291, 299, 302, 308, 310, 314, 318, 320, 321, 328, 332, 333, 335, 340, 349, 360, 363], "ζ = 1/4*": [16, 17, 26, 43, 47, 59, 62, 66, 69, 77, 81, 89, 93, 97, 101, 107, 113, 128, 138, 140, 149, 160, 199, 202, 236, 244, 245, 248, 266, 269, 270, 273, 273, 279, 282, 283, 283, 283, 284, 285, 285, 287, 291, 291, 299, 301, 308, 309, 314, 318, 319, 321, 326, 328, 336, 339, 339, 348, 361, 363], "ζ = 1/2": [30, 30, 32, 32, 49, 49, 65, 65, 70, 70, 86, 86, 95, 95, 105, 105, 120, 120, 139, 139, 155, 155, 201, 201, 241, 241, 244, 244, 271, 271, 272, 272, 274, 274, 282, 282, 284, 284, 285, 285, 286, 286, 291, 291, 300, 300, 309, 309, 316, 316, 321, 321, 324, 324, 338, 338, 344, 344, 362, 362]}}, "density_of_states": {"bin_width_cm-1": 20, "percent_of_modes": [0, 1, 6, 4, 6, 6, 4, 4, 2, 2, 4, 1, 9, 12, 13, 13, 7, 6, 1]}, "mean_frequency_cm-1": 223, "mean_frequency_by_element_cm-1": {"Rh": 194, "Sb": 108, "S": 271}, "debye_temperature_of_the_mean_frequency_K": 428, "widest_gap_cm-1": 12, "branch_groups": [{"branches": 24, "range_cm-1": [0, 222], "kinetic_energy_percent": {"Sb": 46, "Rh": 34, "S": 21}}, {"branches": 36, "range_cm-1": [234, 363], "kinetic_energy_percent": {"S": 86, "Rh": 11}}], "zero_point_energy_meV_per_atom": 41.5, "vibrational_free_energy_meV_per_atom": {"50 K": 41, "100 K": 38, "200 K": 24, "298 K": -1, "600 K": -117, "1000 K": -329}, "vibrational_entropy_J_per_K_mol_atoms": {"50 K": 2.8, "100 K": 8.4, "200 K": 19.5, "298 K": 28.0, "600 K": 44.4, "1000 K": 56.9}, "isochoric_heat_capacity_J_per_K_mol_atoms": {"50 K": 5.0, "100 K": 11.9, "200 K": 19.8, "298 K": 22.3, "600 K": 24.3, "1000 K": 24.7}, "isochoric_specific_heat_at_298_K_J_per_g_K": 0.348, "mean_on_site_force_constant_N_per_m": {"Rh": 268, "Sb": 116, "S": 147}, "rms_displacement_along_one_axis_at_298_K_Å": {"Rh": 0.07, "Sb": 0.107, "S": 0.085}, "rms_displacement_along_one_axis_at_0_K_Å": {"Rh": 0.033, "Sb": 0.041, "S": 0.048}, "rms_displacement_by_axis_at_298_K_Å": {"Rh": {"a": 0.072, "b": 0.062, "c": 0.075}, "Sb": {"a": 0.1, "b": 0.089, "c": 0.128}, "S": {"a": 0.09, "b": 0.078, "c": 0.086}}}, "structure": {"cell": {"a": 8.754, "b": 3.666, "c": 12.498}, "sites": [["Rh", "4c", 0.1637, 0.25, 0.048], ["Sb", "4c", 0.0108, 0.25, 0.6697], ["S", "4c", 0.1745, 0.25, 0.4948], ["S", "4c", 0.2989, 0.25, 0.2109], ["S", "4c", 0.4952, 0.25, 0.6014]], "relaxed_in": "r²SCAN", "starting_structure": "a calculated one from the Alexandria database"}, "ground_state": {"method": "r²SCAN", "program": "dft", "energy_above_hull_meV_per_atom": 12, "magnetic_order": "none"}, "notes_on_the_results": {"notes": ["The optical frequencies at Γ are without the shift of the longitudinal modes, which takes none above the highest.", "The zone's boundary is listed only where a wave doubles the cell. The softest mode there has 42% of its kinetic energy on Sb, 30% on Rh and 28% on S, and moves the atoms mostly along b.", "The remaining notes are on the crystal's structure and ground state.", "Without spin–orbit coupling, a narrow gap in r²SCAN of a compound of Sb, Te, Hg or Tl can be too wide as well as too narrow."]}, "run_times": {"this_property": ["r²SCAN single point, 83 runs: from 15 s (20 atoms, 160 k-points) to 2.9 min (40 atoms, 80 k-points) on 16 vCPUs, summing to 1.9 h.", "r²SCAN DFPT permittivity and Born charges with their ground state (20 atoms, 60 k-points, further k-points of its own for the field's response): 56 s on 16 vCPUs (AMD EPYC).", "phonopy, phonon spectrum and thermal properties from given force constants (20 atoms): 3 s on 4 vCPUs (AMD EPYC).", "phonopy, phonon density of states from given force constants (20 atoms): 2 s on 4 vCPUs (AMD EPYC).", "phonopy, phonon dispersion from given force constants (20 atoms): 2 s on 4 vCPUs (AMD EPYC).", "Together these used 31 vCPU-hours."]}}